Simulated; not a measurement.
{"formula": "Ta4Pt5Zn", "space_group": "P4/mmm", "property": "orbital make-up of the electronic states", "method": {"name": "r²SCAN, with Löwdin's projections of the states", "program": "our DFT code", "known_error": "In our tests on 61 crystals, our DFT code and VASP agreed within 0.05 eV on a centre and 1 point on a share nine times in ten, but another choice of orbitals often changes a share by 10 to 60% of itself, and typically moves a centre by 0.1 eV, or by 0.3 for an early metal's d and 0.7 for a metal's p."}, "notes": ["Our DFT code projects the states on free atoms' orbitals, made orthogonal by Löwdin's method, and our own script averages over energy, so counts and shares are approximate.", "A shell's centre is the mean energy of the middle 80% of its filled states, over all its element's atoms, and its marks are the means around their 10% and 90% points. Its count includes its share of the bonds, so a formally empty shell has one too.", "In our tests against measurement (in arXiv:1505.05245 and arXiv:2007.11150), r²SCAN put the d states of Zn and Cd 1.6 to 3.2 eV too high.", "Energies are from the Fermi level, and states are counted down to −12 eV, or −17 for Ta 5d and Zn 3d. A shell may have gaps between its marks, so its centre is a mean and needn't be a level. Weight in a distant band can pull a mark far out, and the centre too.", "Densities of states are of both spins, and are converged to about 5%, except beside narrow peaks and in dips. Those at the Fermi level are averaged over about 0.1 eV, so beside a steep edge they take in its tail.", "The rest of the states lies in shells that aren't named, such as most elements' outer s, or in no orbital, as between the atoms. Most metals' empty p shells aren't projected on, so their neighbours' counts and shares take in part of that weight.", "These states are calculated without spin–orbit coupling, which would split Pt 5d and Ta 5d."], "values": {"filled_shells": {"Ta 5d": {"electrons_per_atom": 4.0, "centre_eV": -2.88, "lower_mark_eV": -6.2, "upper_mark_eV": -0.6}, "Pt 5d": {"electrons_per_atom": 8.9, "centre_eV": -4.36, "lower_mark_eV": -6.4, "upper_mark_eV": -2.2}, "Zn 3d": {"electrons_per_atom": 10.0, "centre_eV": -7.7, "lower_mark_eV": -8.2, "upper_mark_eV": -6.5}}, "states_at_the_fermi_level_per_eV_per_atom": 0.37, "mean_states_per_eV_per_atom_in_ranges_from_the_fermi_level": {"−1.5 to 0 eV": 0.59, "−0.3 to 0 eV": 0.39, "0 to 0.3 eV": 0.46, "0 to 1.5 eV": 0.65}, "shares_at_the_fermi_level_percent": {"Ta 5d": 61, "Pt 5d": 30, "the rest": 9}, "states_at_the_fermi_level_per_eV_per_atom_of_its_element": {"Ta 5d": 0.57, "Pt 5d": 0.22, "Zn 3d": 0.005}}, "structure": {"cell": {"a": 2.816, "c": 19.848}, "sites": [["Ta", "2g", 0, 0, 0.1029], ["Ta", "2g", 0, 0, 0.3088], ["Pt", "1c", 0.5, 0.5, 0], ["Pt", "2h", 0.5, 0.5, 0.2062], ["Pt", "2h", 0.5, 0.5, 0.4083], ["Zn", "1b", 0, 0, 0.5]], "relaxed_in": "r²SCAN", "starting_structure": "a calculated one from the Alexandria database"}, "ground_state": {"method": "r²SCAN", "program": "our DFT code", "energy_above_hull_meV_per_atom": 0, "magnetic_order": "none"}, "notes_on_the_results": {"notes": ["Within 1.5 eV of the Fermi level the density of states, per eV and atom and averaged over about 0.1 eV, is highest (0.85) at +1.40 eV. Within 1.5 eV of the Fermi level it is lowest (0.37) at the Fermi level."]}, "run_times": {"this_property": ["Our DFT code, r²SCAN single point with density of states (10 atoms, 507 k-points, 2,116-point k-mesh for the density of states): 22 s on 16 vCPUs (AMD EPYC)."]}}